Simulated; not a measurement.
{"formula": "ZrNiGa2", "space_group": "Cmcm", "property": "electric field gradients and quadrupole couplings", "method": {"name": "r²SCAN", "program": "our DFT code", "known_error": "In our tests on 74 crystals, 83 quadrupole couplings of various elements lay typically 10% from the measured ones, and within 25% four times in five, though small ones can be far off."}, "notes": ["The gradients are for atoms at rest. Vzz is the tensor's principal value of largest size. A coupling is the size of eQVzz/h, for the isotope's tabulated quadrupole moment Q (Stone, IAEA, INDC(NDS)-0833, 2021).", "The gradient at Ni is less sure than the known error says. In our repeats of gradients over 0.3 × 10²¹ V/m² that passed our other checks, our DFT code's and VASP's sizes differed by over a quarter at 17 of 48 sites of Ni and 12 of 44 of Ir, against 4% of all others."], "caution": "Some of these results are doubtful; see the notes after them.", "values": {"sites": {"Zr": {"Vzz_1e21_V_per_m2": -2.56, "asymmetry": 0.14, "isotope": "91Zr", "quadrupole_coupling_size_MHz": 10.9, "highest_NQR_line_MHz": 3.26}, "Ni": {"Vzz_1e21_V_per_m2": 3.46, "asymmetry": 0.53, "isotope": "61Ni", "quadrupole_coupling_size_MHz": 13.6, "highest_NQR_line_MHz": 7.09}, "Ga": {"Vzz_1e21_V_per_m2": 4.71, "asymmetry": 0.23, "Vzz_axis": "along b", "isotope": "69Ga", "quadrupole_coupling_size_MHz": 19.5, "highest_NQR_line_MHz": 9.82}}}, "structure": {"cell": {"a": 4.06, "b": 9.566, "c": 6.295}, "sites": [["Zr", "4c", 0, 0.0769, 0.25], ["Ni", "4c", 0, 0.7932, 0.25], ["Ga", "8f", 0, 0.3671, 0.0503]], "relaxed_in": "r²SCAN", "starting_structure": "a calculated one from the Alexandria database"}, "ground_state": {"method": "r²SCAN", "program": "our DFT code", "energy_above_hull_meV_per_atom": 0, "magnetic_order": "none"}, "notes_on_the_results": {"notes": ["By Löwdin's projections, Ga's p orbital along the axis of Vzz holds 0.76 electrons, and the two across it 0.87 each on average. These counts move charge from anions to cations, so they compare only between sites with like neighbours, and to about 0.03 electron. In our tests an imbalance of under 0.2 electron followed the gradient poorly.", "At Zr and Ni, a coarser mesh of k-points may change the gradient by up to a quarter, or by 0.04 × 10²¹ V/m² where it is small."]}, "run_times": {"this_property": ["Our DFT code, r²SCAN single point with electric field gradients, 2 runs (8 atoms): 12 s (1,470 k-points) and 22 s (3,240 k-points) on 16 vCPUs (AMD EPYC).", "Our DFT code, r²SCAN single point (8 atoms, 800 k-points): 33 s on 4 vCPUs (AMD EPYC).", "Together these used 11 vCPU-minutes."]}}